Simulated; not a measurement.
{"formula": "ScCoRhIn", "space_group": "F-43m", "property": "magnetic ground state among collinear orders", "method": {"name": "r²SCAN", "program": "dft", "known_error": "On metals of V to Ni other than oxides and halides in our tests, it told rightly whether a magnet has a net moment or is an antiferromagnet in 82 of 96, made strong magnets' net moments 14% too large on average, and gave moments to 13 of 22 that have no magnetic order. Its competing phases and elements may have used any of our builds. Put on one zero, their energies agreed within 0.13 meV per atom in nine of ten, but about one magnetic run in fifty ended in another state."}, "notes": ["The moments are spins alone, and a site's is that within a sphere whose radius is about 0.4 of its atom's shortest bond.", "r²SCAN puts the magnetic metals Cr, Fe and Co too low in energy beside many of their compounds, so one that has been made can seem unstable, most of all where that element is among its competing phases.", "Plain r²SCAN's moments in the antiferromagnetic metals that we tested were about right where the measured ones are large, but 1 to 2 μB too high where those are about 2 μB or less. Plain r²SCAN also gives moments, small or large, to many metals that have no magnetic order."], "caution": "Some of these results are doubtful; see the notes after them.", "values": {"magnetic_order": "antiferromagnetic", "kind_of_order_is_decided_in_this_method": true, "net_moment_μB_per_formula_unit": 0.0, "site_moments_μB": {"Co": [1.37, -1.37]}, "list_of_orders": [{"order": "the ground state's order (spins opposed in 2/3 of the Co–Co pairs at 4.48 Å and 1/3 at 6.33 Å)", "energy_meV_per_magnetic_atom": -66}, {"order": "spins opposed in 2/3 of the Co–Co pairs at 4.48 Å and none at 6.33 Å", "energy_meV_per_magnetic_atom": -38}, {"order": "spins opposed in half of the Co–Co pairs at 4.48 Å and all at 6.33 Å", "energy_meV_per_magnetic_atom": -27}, {"order": "parallel spins", "energy_meV_per_magnetic_atom": 0}]}, "structure": {"cell": {"a": 6.341}, "sites": [["Sc", "4a", 0, 0, 0], ["Co", "4c", 0.25, 0.25, 0.25], ["Rh", "4d", 0.75, 0.75, 0.75], ["In", "4b", 0.5, 0.5, 0.5]], "relaxed_in": "r²SCAN", "starting_structure": "a calculated one from the Open Quantum Materials Database"}, "ground_state": {"method": "r²SCAN", "program": "dft", "energy_above_hull_meV_per_atom": 69}, "notes_on_the_results": {"notes": ["By their coarse meshes of k-points, the list's energies can be several meV off.", "Spins are opposed in 2/3 of the Co–Co pairs at 4.48 Å and in 1/3 at 6.34 Å.", "This is the lowest state found from five collinear starts. The list's distances and energies, per Co, are from rougher runs with fewer k-points, on the structure relaxed from parallel spins. With the two compared states relaxed and with the full k-points, this state lies 72 meV per Co below parallel spins. The list leaves out the state without moments, which lies at +92.", "In its magnetic order, a distortion strains the crystal by up to 1.0%, which is averaged out in the structure that is given."]}}